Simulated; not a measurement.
{"formula": "Hg2TaBr5", "space_group": "I4mm", "property": "relaxed structure and formation energy", "method": {"name": "r²SCAN+rVV10", "program": "our DFT code", "known_error": "On crystals of molecules or chains in our tests, it missed measured formation enthalpies by 0.07 eV per atom and volumes by 3% on average. Its competing phases and elements may have used any of our builds. Put on one zero, their energies agreed within 0.13 meV per atom in nine of ten, but about one magnetic run in fifty ended in another state."}, "notes": ["The values with spin–orbit coupling rest on a further run, with no atom moved. All the others leave it out. In our tests on six compounds, our DFT code and VASP differed by 0.01 eV per atom on average in the coupling's effect on the formation energy. The states at the Fermi level that it has with the coupling are averaged over about 0.1 eV.", "The hull is built from a list of measured and predicted phases of these elements, in the same method. Most of those were relaxed by a learned potential and then loosely by DFT, which in a few left the potential's cell as it was.", "In our tests the cohesive energies of 22 transition metals missed by 0.4 eV per atom on average, and a compound carries its elements' errors in proportion.", "A label such as Br1 counts that element's sites, in the structure's order.", "Our list of phases has no other structure of this formula, so none was compared."], "caution": "Some of these results are doubtful; see the notes after them.", "structure": {"cell": {"a": 9.163, "c": 6.243}, "sites": [["Hg", "4b", 0, 0.5, 0], ["Ta", "2a", 0, 0, 0.2798], ["Br", "2a", 0, 0, 0.6621], ["Br", "8c", 0.1842, 0.1842, 0.1835]], "relaxed_in": "r²SCAN+rVV10", "before_relaxation": {"source": "a calculated one from the Alexandria database", "space_group": "I4mm", "cell": {"a": 10.036, "c": 6.703}, "sites": [["Hg", "4b", 0, 0.5, 0], ["Ta", "2a", 0, 0, 0.1667], ["Br", "2a", 0, 0, 0.5233], ["Br", "8c", 0.1692, 0.1692, 0.0733]]}}, "values": {"formation_energy_eV_per_atom": -0.677, "energy_above_hull_meV_per_atom": 111, "cohesive_energy_eV_per_atom": 2.83, "band_gap_eV": 0.07, "gap_is_direct": false, "least_direct_gap_eV": 0.09, "density_g_per_cm3": 6.22, "volume_Å3_per_atom": 32.76, "magnetic_order": "none", "formation_energy_with_spin_orbit_eV_per_atom": -0.659, "band_gap_with_spin_orbit_eV": 0.0, "states_at_fermi_level_with_spin_orbit_per_eV_per_atom": 0.08, "dimensions_of_bonding": 1, "is_polar": true, "nearest_neighbours_Å": {"Ta–Br": 2.39, "Hg–Hg": 3.12}, "neighbours": {"Hg": "2 Hg at 3.12 Å (180° apart)", "Ta": "5 Br (1 at 2.39 and 4 at 2.46 Å) [TaBr₅ square pyramid]", "Br1": "1 Ta at 2.39 Å", "Br2": "1 Ta at 2.46 Å"}, "lowest_mixture_of_other_formulas": [{"formula": "TaBr5", "space_group": "Pnma", "share_of_atoms": 0.75, "formation_energy_eV_per_atom": -1.05, "structure_is_from": "the Materials Project"}, {"formula": "Hg", "share_of_atoms": 0.25}], "energy_above_that_mixture_meV_per_atom": 111}, "notes_on_the_results": {"notes": ["DFT reaches this structure both by itself and after a learned potential has taken the relaxation's first steps. No distortion of lower symmetry was looked for, except any that an order of spins or orbitals brings, so the crystal may be unstable against one.", "With a gap as narrow as this crystal's, r²SCAN+rVV10 can put the wrong valley lowest, as it does in Ge.", "The crystal's relaxation moved far from the starting structure.", "The strongest bonds, judged by their lengths, form chains and separate TaBr₅ groups, and the shortest contact between those is Hg–Br at 3.54 Å.", "The formation energy is relative to solid Hg, bcc Ta and solid Br₂.", "No lower state came from starting with parallel spins.", "The band gap is indirect, from the zone-boundary point k = (0.5, 0.5, 0) to the zone-boundary point k = (0.5, 0.5, 0.5). The least direct gap lies at the zone-boundary point k = (0.5, 0.5, 0). Here k is in the reciprocal axes of the conventional cell.", "With spin–orbit coupling any gap is at most 0.05 eV.", "In r²SCAN+rVV10, a gap as narrow as this crystal's is often half the real one, or less."]}, "run_times": {"relaxation_and_ground_state": ["The learned potential PET-MAD, first guess at the structure, which DFT may not use (8 atoms): 12 s on 4 vCPUs (Intel Xeon).", "Our DFT code, r²SCAN+rVV10 single point, 8 runs (8 atoms): from 12 s (96 k-points, light settings) to 24 s (6×6×6 k-mesh) on 4 vCPUs (Intel Xeon), summing to 2.5 min.", "Our DFT code, r²SCAN+rVV10 relaxation, 3 runs (8 atoms): from 15 s (32 k-points, 4 steps) to 31 s (81 k-points, 7 steps) on 4 vCPUs (Intel Xeon), summing to 68 s.", "Our DFT code, r²SCAN+rVV10 relaxation (8 atoms, 320 k-points, 6 steps): 17 s on 16 vCPUs (Intel Xeon).", "Our DFT code, r²SCAN+rVV10 single point with band energies (8 atoms, 180 k-points, bands at 95 k-points): 10 s on 16 vCPUs (Intel Xeon).", "Our DFT code, r²SCAN+rVV10 single point with band energies (8 atoms, 180 k-points, bands at 25 k-points): 46 s on 4 vCPUs (Intel Xeon).", "Our DFT code, r²SCAN+rVV10+SOC single point with band energies (8 atoms, 108 k-points, bands at 9 k-points): 15 s on 16 vCPUs (Intel Xeon).", "Our DFT code, r²SCAN+rVV10+SOC single point with density of states (8 atoms, 5×5×5 k-mesh, 10×10×10 k-mesh for the density of states): 90 s on 16 vCPUs (Intel Xeon).", "Together these used 54 vCPU-minutes."]}}